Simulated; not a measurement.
{"formula": "La2ZnP", "space_group": "Cmcm", "property": "magnetic moments under pressure", "method": {"name": "r²SCAN+rVV10, from cells of slightly less and more volume with the shape and atoms relaxed, at 0 K", "program": "dft", "known_error": "In our tests of r²SCAN on three strongly magnetic metals, the net moment's fall with pressure was within 12% of the measured one in two of them, but three times too small in YFe₂, and in 29 crystals whose d ln m/d ln V was 1 or more, another meta-GGA found no magnetic order in half, and typically differed by a factor of two in the rest."}, "caution": "The crystal's structure or ground state is in some doubt; see the notes after the results.", "structure": {"cell": {"a": 4.177, "b": 24.83, "c": 4.322}, "sites": [["La", "4c", 0, 0.0718, 0.25], ["La", "4c", 0, 0.309, 0.25], ["Zn", "4c", 0, 0.4683, 0.25], ["P", "4c", 0, 0.1894, 0.25]], "relaxed_in": "r²SCAN+rVV10", "starting_structure": "a calculated one from the Alexandria database"}, "values": {"log_moment_slope_with_log_volume": 0.52, "hydrostatic_bulk_modulus_GPa": 58.7}, "ground_state": {"method": "r²SCAN+rVV10", "program": "dft", "energy_above_hull_meV_per_atom": 47, "magnetic_order": "ferromagnetic"}, "notes_on_the_results": {"notes": ["With 2% less and more volume (steps of 0.02 in ln V), and the shape and atoms relaxed, in the same magnetic order, the pressure changes by +1.21 and −1.14 GPa, which is a bulk modulus of 58.7 GPa. Each 1% of volume changes a by 0.37%, b by 0.43% and c by 0.19%.", "The integral of the spin density's size, which is 0.17 μB per atom, changes by −1.28% when squeezed and by +0.81% when stretched, so d ln m/d ln V is 0.52. The net moment changes by −0.008 and +0.004 μB per formula unit.", "The remaining notes are on the crystal's structure and ground state.", "DFT often gives a metal weak moments that the real one lacks, so this one's may not be real."]}, "run_times": {"this_property": ["r²SCAN+rVV10 relaxation in a fixed cell, 6 runs (8 atoms, 480 k-points, spin-polarised): from 26 s (1 step) to 73 s (2 steps) on 16 vCPUs, summing to 4.3 min."]}}